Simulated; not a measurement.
{"formula": "Ni7Sn2GeAs2", "space_group": "I4/mmm", "property": "electric field gradients and quadrupole couplings", "method": {"name": "r²SCAN", "program": "our DFT code", "known_error": "In our tests on 74 crystals, 83 quadrupole couplings of various elements lay typically 10% from the measured ones, and within 25% four times in five, though small ones can be far off."}, "notes": ["The gradients are for atoms at rest. Vzz is the tensor's principal value of largest size. A coupling is the size of eQVzz/h, for the isotope's tabulated quadrupole moment Q (Stone, IAEA, INDC(NDS)-0833, 2021). A site's number counts its element's sites in the structure's order.", "Spin–orbit coupling is left out, which can move the gradients at and beside Sn. In our tests it moved some heavy elements' by next to nothing, and Bi's in Bi₂Se₃ by over half."], "caution": "Some of these results are doubtful; see the notes after them.", "values": {"sites": {"Ni1": {"Vzz_1e21_V_per_m2": -4.72, "asymmetry": 0.0, "isotope": "61Ni", "quadrupole_coupling_size_MHz": 18.5, "highest_NQR_line_MHz": 9.25}, "Ni2": {"Vzz_1e21_V_per_m2": -2.74, "asymmetry": 0.0, "isotope": "61Ni", "quadrupole_coupling_size_MHz": 10.7, "highest_NQR_line_MHz": 5.36}, "Ni3": {"Vzz_1e21_V_per_m2": 1.26, "asymmetry": 0.38, "isotope": "61Ni", "quadrupole_coupling_size_MHz": 4.95, "highest_NQR_line_MHz": 2.53}, "Sn": {"Vzz_1e21_V_per_m2": 6.76, "asymmetry": 0.0}, "Ge": {"Vzz_1e21_V_per_m2": 0.03}, "As": {"Vzz_1e21_V_per_m2": -10.8, "asymmetry": 0.0, "Vzz_axis": "along c (towards a neighbouring Ni)", "isotope": "75As", "quadrupole_coupling_size_MHz": 81.6, "highest_NQR_line_MHz": 40.8}}}, "structure": {"cell": {"a": 3.547, "c": 28.792}, "sites": [["Ni", "2a", 0, 0, 0], ["Ni", "4e", 0, 0, 0.1922], ["Ni", "8g", 0, 0.5, 0.0615], ["Sn", "4e", 0, 0, 0.2873], ["Ge", "2b", 0, 0, 0.5], ["As", "4e", 0, 0, 0.1127]], "relaxed_in": "r²SCAN", "starting_structure": "a calculated one from the Alexandria database"}, "ground_state": {"method": "r²SCAN", "program": "our DFT code", "energy_above_hull_meV_per_atom": 70, "magnetic_order": "none"}, "notes_on_the_results": {"notes": ["By Löwdin's projections, As's p orbital along the axis of Vzz holds 1.32 electrons, and the two across it 1.18 each on average. These counts move charge from anions to cations, so they compare only between sites with like neighbours, and to about 0.03 electron. In our tests an imbalance of under 0.2 electron followed the gradient poorly.", "The gradient at Ni1, Ni2 and Ni3 is less sure than the known error says. In our repeats of gradients over 0.3 × 10²¹ V/m² that passed our other checks, our DFT code's and VASP's sizes differed by over a quarter at 17 of 48 sites of Ni and 12 of 44 of Ir, against 4% of all others.", "At Ni1, Ni2, Ni3, Sn and Ge, a coarser mesh of k-points may change the gradient by up to a quarter, or by 0.04 × 10²¹ V/m² where it is small.", "At Ge the asymmetry comes out as 0.00, and 73Ge's coupling and highest NQR line as 0.149 and 0.025 MHz. Only Vzz is given as a value, and it shows only that the gradient is near zero, since in a metal so small a one may be mostly the k-mesh's noise."]}, "run_times": {"this_property": ["Our DFT code, r²SCAN single point with electric field gradients (12 atoms, 1,323 k-points): 19 s on 16 vCPUs (Intel Xeon).", "Our DFT code, r²SCAN single point with electric field gradients (12 atoms, 484 k-points): 44 s on 4 vCPUs (Intel Xeon).", "Our DFT code, r²SCAN single point (12 atoms, 484 k-points): 50 s on 4 vCPUs (Intel Xeon).", "Together these used 11 vCPU-minutes."]}}